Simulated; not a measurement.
{"layers_of": "acac", "formula": "C5H7O2", "series": "Only the coverage changes.", "abbreviations": {"acac": "acetylacetonate, C5H7O2"}, "face": "RuAl(100)", "about": "Part of a network of reactions for the thermal atomic layer deposition of RuAl on itself. The slab was cut from the crystal at rev-vdW-DF2's lattice (a = 2.993 Å), and is 8.8 Å thick, with its lowest 57% of atoms held and Al outermost. In rev-vdW-DF2 it had the lowest surface energy of 8 endings of 5 low-index faces that aren't polar, each in its smallest cell, at chemical potentials midway between those of the film's equilibria with its two neighbouring solids. In rev-vdW-DF2's tests of this slab with Cl, CO and an adatom, a finer k-mesh than the energies' moved an energy of adsorption by up to 0.02 eV (0.9%), a wider cell (where the site was the same) by 0.02 eV (0.9%), and more held layers by 0.02 eV (1.2%), where the percentages are of those energies' mean size.", "method": "Plane-wave PAW DFT in our DFT code. rev-vdW-DF2 made the structures and vibrations, from starts that learned potentials proposed, and r²SCAN+rVV10, optB88-vdW and RPBE are single points on those structures. optB88-vdW is close kin to rev-vdW-DF2, so their agreement shows little. RPBE has no dispersion, so it binds large fragments too weakly, to the slab and to each other. A star marks what is adsorbed. Energies are electronic, with no zero-point energy unless they say so. PET-MAD ran with D3 dispersion. The slab is Al48Ru36, with its lowest 48 atoms held, in a cell of 1.07 nm² by 30 Å, with a dipole correction. Its k-mesh is 2×2 shifted for structures and 3×3 for energies, which are extrapolated from a Gaussian smearing of 0.2 eV. Each energy had a search for lower electronic states. rev-vdW-DF2's also tested for a magnet, and the other methods have spin only where it found one. Each layer is the lowest that was found with every copy whole and touching the slab, and with no atom of the slab over about 1.8 Å from its site. It has to repeat with the cell, so an order that doesn't fit is missed. Copies may not come within bonding distance, of about 1.25 single bonds, except by metal, Si or B atoms, or as bare P. Nothing here tests a layer against breaking up, or against a compound of the film. The cell holds only a few copies, and some counts can't pack evenly in it. So where the binding jumps, and by how much, depends on the cell as well as on the ligand. ", "known_errors": ["Against 9 binding energies of H, O and small molecules on Ru, Rh and Ir, derived from measurements, the mean absolute error was 0.33 eV (29% of the mean size) in rev-vdW-DF2, 0.49 (43%) in r²SCAN+rVV10, 0.33 (29%) in optB88-vdW and 0.29 (25%) in RPBE. In rev-vdW-DF2, all of them were too strong. RPBE's error is mostly that of NH₃ and two alkanes, which it binds too weakly or not at all. In rev-vdW-DF2, 7 differences between them of over 0.2 eV (0.61 on average) were 25% off, and 100% had the right sign. So rev-vdW-DF2 missed our pass mark (0.2 eV and 25%, with differences under 50% off and 85% right in sign). Trends between faces are barely tested. No measured case had a halogen, a precursor or a large ligand, or was on Mo or a compound.", "Against the 7 densest layers seen in vacuum on Ru and Rh, the mean absolute error was 0.10 of a layer (17% of the mean size) in rev-vdW-DF2, 0.14 (23%) in r²SCAN+rVV10, 0.10 (17%) in optB88-vdW and 0.08 (14%) in RPBE. Ours end where one more molecule binds by under 30 kT, partly at assumed temperatures, and Cl's and Br's were 56% and 31% too dense in rev-vdW-DF2, though slow sticking may limit the measured ones. Against 2 measured falls of binding with coverage on Ru, the mean absolute error was 0.18 eV (41% of the mean size) in rev-vdW-DF2, 0.15 (34%) in r²SCAN+rVV10, 0.18 (40%) in optB88-vdW and 0.07 (16%) in RPBE. So rev-vdW-DF2 met our pass mark (20% in the layers, and 0.2 eV and 50% in the falls). No measured case was of a large ligand, or on Mo or a compound.", "For 42 random fragments and faces, a search twice as long from another seed differed by 0.010 eV a copy on average over 216 counts (4% of their mean change with coverage), and 0.24 at worst, where no atom of the slab had moved by over 0.8 Å. Where one had, it was 0.037 eV a copy on average over 69 counts (11% of their mean change with coverage), and 0.23 at worst.", "In 54 random cases with no spin in the narrower cells, VASP's r²SCAN+rVV10 gave the changes in a copy's mean energy with coverage within 0.011 eV of this program's on average (2.4% of their mean size), and 0.05 eV at worst."], "search": "At each count the learned potential PET-MAD began 64 to 96 relaxations, of ordered and random arrangements and of changes to the lowest. Another learned potential also ranked the lowest, with short anneals. DFT relaxed up to 5 of each count, and a lower one may exist.", "reaction": "5 CH4(g) + 2 H2O(g) → acac* + 8.5 H2(g)", "how_to_read": "A further copy's energy is the mean for those added since the row before. Structures have z from the clean slab's highest atom, and leave out H. Distances between copies leave out H.", "clean_face_in_rev-vdW-DF2": {"sides_Å": [[10.79, 0.0], [-4.15, 9.96]], "repeats_of_its_smallest_cell": 12, "work_function_eV": 3.36, "highest_atoms_Å": "Ru 2.91 7.06 -1.26; Ru 5.40 5.40 -1.26; Ru 7.89 3.74 -1.26; Ru -1.25 6.23 -1.26; Ru 1.25 4.57 -1.26; Ru 3.74 2.91 -1.26; Ru 6.23 1.25 -1.26; Ru 4.57 9.55 -1.26; Ru -0.42 2.08 -1.26; Ru 2.08 0.42 -1.26; Ru 0.42 8.72 -1.26; Ru 7.06 7.89 -1.26; Al 2.49 9.13 0.00; Al 4.98 7.47 0.00; Al 7.47 5.81 0.00; Al -1.66 8.30 0.00; Al 0.83 6.64 0.00; Al 3.32 4.98 0.00; Al 5.81 3.32 0.00; Al 8.30 1.66 0.00; Al -0.83 4.15 0.00; Al 1.66 2.49 0.00; Al 4.15 0.83 0.00; Al 0.00 0.00 0.00"}, "layers": [{"copies": 1, "per_nm²": 0.9, "each_further_copy_eV": {"rev-vdW-DF2": 2.84, "r²SCAN+rVV10": 3.69, "optB88-vdW": 2.52, "RPBE": 4.81, "range": "2.29 eV, 66% of their mean size (1.17 eV without RPBE)", "signs": "agree"}, "in_rev-vdW-DF2": {"copies_by_their_bonds": {"C to 1 Al (×2); O to 1 Al (×2)": 1}, "bonds_to_the_slab_Å": {"C–Al": "2.10 to 2.54", "O–Al": "1.77 to 1.80"}, "mean_bader_charge_e": -2.34, "work_function_eV": 3.94, "largest_move_of_a_slab_atom_Å": 0.21, "structure_Å": "C 10.46 2.68 3.19; C 9.19 2.97 2.44; O 8.59 1.89 1.95; C 8.70 4.27 2.36; C 7.33 4.79 2.02; C 6.84 5.73 3.12; O 6.36 3.75 1.85"}}, {"copies": 2, "per_nm²": 1.9, "each_further_copy_eV": {"rev-vdW-DF2": 2.87, "r²SCAN+rVV10": 3.28, "optB88-vdW": 2.51, "RPBE": 4.53, "range": "2.02 eV, 61% of their mean size (0.77 eV without RPBE)", "signs": "agree"}, "mean_of_all_copies_eV": {"rev-vdW-DF2": 2.85, "r²SCAN+rVV10": 3.49, "optB88-vdW": 2.51, "RPBE": 4.67}, "in_rev-vdW-DF2": {"copies_by_their_bonds": {"O to 1 Al (×2)": 2}, "bonds_to_the_slab_Å": {"O–Al": "1.82 to 1.84"}, "to_the_nearest_other_copy_Å": "3.03", "mean_bader_charge_e": -1.14, "work_function_eV": 2.71, "largest_move_of_a_slab_atom_Å": 0.17, "structure_Å": "C 2.79 2.37 3.99; C 1.62 2.87 3.19; O 1.56 2.42 1.99; C 0.69 3.74 3.77; C -0.48 4.26 3.19; C -1.40 5.13 4.00; O -0.87 4.03 1.99; C 4.96 5.64 3.64; C 3.63 5.88 2.98; O 3.34 5.07 2.01; C 2.80 6.92 3.42; C 1.52 7.27 2.98; C 0.77 8.39 3.66; O 0.89 6.70 2.01"}}, {"copies": 3, "per_nm²": 2.8, "each_further_copy_eV": {"rev-vdW-DF2": 2.48, "r²SCAN+rVV10": 3.23, "optB88-vdW": 2.04, "RPBE": 5.02, "range": "2.98 eV, 93% of their mean size (1.19 eV without RPBE)", "signs": "agree"}, "mean_of_all_copies_eV": {"rev-vdW-DF2": 2.73, "r²SCAN+rVV10": 3.4, "optB88-vdW": 2.36, "RPBE": 4.78}, "in_rev-vdW-DF2": {"copies_by_their_bonds": {"O to 1 Al (×2)": 2, "C to 1 Al; O to 1 Al (×2)": 1}, "bonds_to_the_slab_Å": {"C–Al": "2.13", "O–Al": "1.78 to 1.83"}, "to_the_nearest_other_copy_Å": "2.90 to 3.06", "mean_bader_charge_e": -1.47, "work_function_eV": 3.03, "largest_move_of_a_slab_atom_Å": 0.18, "structure_Å": "C 3.64 12.60 3.99; C 4.54 11.70 3.19; O 4.17 11.48 1.98; C 5.67 11.12 3.79; C 6.60 10.24 3.20; C 7.72 9.67 4.02; O 6.57 9.84 1.98; C 3.15 2.87 3.84; C 1.89 3.22 3.09; O 1.69 2.55 2.01; C 1.04 4.21 3.60; C -0.17 4.67 3.07; C -0.91 5.79 3.75; O -0.74 4.20 2.01; C 5.46 6.13 3.12; C 4.16 6.39 2.40; O 3.59 5.27 1.92; C 3.60 7.65 2.40; C 2.24 8.12 2.03; C 1.68 9.09 3.08; O 1.28 7.08 1.84"}}, {"copies": 4, "per_nm²": 3.7, "each_further_copy_eV": {"rev-vdW-DF2": 4.71, "r²SCAN+rVV10": 5.33, "optB88-vdW": 4.29, "RPBE": 7.51, "range": "3.22 eV, 59% of their mean size (1.04 eV without RPBE)", "signs": "agree"}, "mean_of_all_copies_eV": {"rev-vdW-DF2": 3.22, "r²SCAN+rVV10": 3.89, "optB88-vdW": 2.84, "RPBE": 5.47}, "in_rev-vdW-DF2": {"copies_by_their_bonds": {"O to 1 Al (×2)": 2, "C to 1 Al (×2); O to 1 Al (×2)": 1, "C to 1 Al; O to 1 Al (×2)": 1}, "bonds_to_the_slab_Å": {"C–Al": "2.07 to 2.10", "O–Al": "1.80 to 1.90"}, "to_the_nearest_other_copy_Å": "2.94 to 3.09", "mean_bader_charge_e": -1.49, "work_function_eV": 2.61, "largest_move_of_a_slab_atom_Å": 0.19, "structure_Å": "C 9.02 5.90 3.89; C 7.77 6.24 3.13; O 7.71 5.78 1.94; C 6.78 7.05 3.73; C 5.58 7.48 3.16; C 4.64 8.32 3.98; O 5.18 7.19 1.97; C 1.82 6.06 4.10; C 1.75 5.82 2.62; O 0.96 6.58 1.96; C 2.39 4.68 2.02; C 1.27 3.48 1.88; C 1.40 2.64 3.14; O -0.06 3.98 1.79; C 9.30 1.61 4.25; C 8.29 2.10 3.24; O 8.37 1.64 2.04; C 7.31 2.95 3.76; C 6.12 3.45 3.22; C 5.17 4.15 4.15; O 5.72 3.31 2.01; C -1.59 9.56 4.07; C -1.03 9.49 2.67; O -1.49 8.54 1.95; C 0.01 10.45 2.22; C 1.30 9.88 2.73; C 1.59 9.99 4.20; O 2.16 9.27 2.01"}}, {"copies": 5, "per_nm²": 4.7, "each_further_copy_eV": {"rev-vdW-DF2": 6.11, "r²SCAN+rVV10": 6.62, "optB88-vdW": 5.85, "RPBE": 8.26, "range": "2.41 eV, 36% of their mean size (0.77 eV without RPBE)", "signs": "agree"}, "mean_of_all_copies_eV": {"rev-vdW-DF2": 3.8, "r²SCAN+rVV10": 4.43, "optB88-vdW": 3.44, "RPBE": 6.03}, "in_rev-vdW-DF2": {"copies_by_their_bonds": {"O to 1 Al": 2, "C to 1 Al; O to 1 Al (×2)": 2, "O to 1 Al (×2)": 1}, "bonds_to_the_slab_Å": {"C–Al": "2.13 to 2.14", "O–Al": "1.81 to 1.94"}, "to_the_nearest_other_copy_Å": "2.85 to 2.97", "mean_bader_charge_e": -1.05, "work_function_eV": 3.67, "largest_move_of_a_slab_atom_Å": 0.21, "structure_Å": "C 4.00 5.69 2.94; C 4.60 7.04 3.09; O 4.98 7.61 1.97; C 4.76 7.75 4.26; C 4.55 7.51 5.67; C 4.34 6.14 6.28; O 4.64 8.48 6.45; C -2.16 4.46 4.13; C -2.00 4.96 2.73; O -1.13 4.39 2.01; C -2.96 6.00 2.26; C -2.48 7.37 2.66; C -2.77 7.87 4.03; O -1.87 8.15 1.88; C 0.91 5.64 4.16; C 0.72 6.85 3.28; O 0.90 6.61 2.01; C 0.40 8.11 3.74; C 0.18 8.60 5.07; C 0.43 7.78 6.32; O -0.20 9.79 5.22; C 2.27 2.53 4.43; C 2.55 2.48 2.96; O 1.56 2.48 2.13; C 3.84 2.50 2.43; C 5.09 2.82 2.95; C 5.40 2.89 4.42; O 6.03 3.16 2.11; C 6.90 0.22 4.09; C 7.37 0.24 2.68; O 6.79 -0.58 1.91; C 8.42 1.21 2.24; C 9.76 0.73 2.68; C 10.20 1.04 4.07; O 10.58 0.11 1.94"}}, {"copies": 6, "per_nm²": 5.6, "each_further_copy_eV": {"rev-vdW-DF2": 6.42, "r²SCAN+rVV10": 6.93, "optB88-vdW": 6.13, "RPBE": 10.12, "range": "3.99 eV, 54% of their mean size (0.80 eV without RPBE)", "signs": "agree"}, "mean_of_all_copies_eV": {"rev-vdW-DF2": 4.24, "r²SCAN+rVV10": 4.85, "optB88-vdW": 3.89, "RPBE": 6.71}, "in_rev-vdW-DF2": {"copies_by_their_bonds": {"O to 1 Al": 3, "C to 1 Al; H to 1 Al; O to 1 Al (×2)": 3}, "bonds_to_the_slab_Å": {"C–Al": "2.25 to 2.27", "H–Al": "1.87", "O–Al": "1.83 to 1.94"}, "to_the_nearest_other_copy_Å": "2.86 to 2.89", "mean_bader_charge_e": -1.0, "work_function_eV": 4.39, "largest_move_of_a_slab_atom_Å": 0.25, "structure_Å": "C 1.51 7.68 3.47; C 0.55 6.59 3.19; O 0.49 6.21 1.93; C -0.33 6.03 4.09; C -0.44 6.09 5.53; C 0.61 6.72 6.44; O -1.44 5.57 6.07; C 4.20 6.26 4.31; C 4.09 6.11 2.82; O 4.72 6.97 2.09; C 3.44 5.00 2.18; C 2.54 4.03 2.69; C 1.90 4.03 4.03; O 2.17 3.06 1.92; C 6.51 4.37 3.39; C 5.54 3.27 3.17; O 5.45 2.88 1.91; C 4.68 2.73 4.09; C 4.58 2.84 5.53; C 5.63 3.50 6.41; O 3.59 2.33 6.09; C 9.16 2.90 4.30; C 9.05 2.75 2.81; O 9.69 3.61 2.09; C 8.40 1.65 2.17; C 7.50 0.68 2.70; C 6.88 0.69 4.05; O 7.11 -0.29 1.94; C 0.71 1.09 3.42; C -0.24 -0.02 3.18; O -0.32 -0.41 1.92; C -1.10 -0.57 4.10; C -1.21 -0.48 5.54; C -0.17 0.18 6.43; O -2.20 -1.01 6.09; C -0.81 9.53 4.30; C -0.90 9.40 2.81; O -0.26 10.26 2.09; C -1.56 8.30 2.16; C -2.45 7.33 2.69; C -3.07 7.34 4.04; O -2.84 6.36 1.93"}}], "denser_layers": "The search stopped once further copies bound over 3.5 eV more weakly than a lone one on PET-MAD. Beyond 5 in the cell further copies bind over 3.5 eV more weakly than a lone one in rev-vdW-DF2, so those rows are forced packings. A real layer may saturate well before that.", "unevenness": "In rev-vdW-DF2 these counts lie above patches of a thinner and a denser layer: 2 (0.25 eV a cell). Either the copies gather into islands, or the cell or the search missed a lower arrangement.", "lower_structures": ["In rev-vdW-DF2, with 5 in the cell, a start in which two copies came within bonding distance ended 0.39 eV a cell lower, so that layer is at best metastable."], "whether_the_methods_agree_on_further_copies": {"margin_eV": 0.05, "on_each_member's_sign": {"agree": 6, "disagree": 0}, "on_each_pair's_order": {"agree": 12, "disagree": 2, "too_close_to_tell": 1}}, "run_times": ["a search for a fragment's layers with the learned potential PET-MAD (168 atoms): 4,416 s on 16 vCPUs (AMD EPYC).", "anneals by molecular dynamics, and relaxations with a learned potential, and not DFT, 6 runs (98 to 168 atoms): 31 to 143 s each on one shared H100.", "relaxations with a learned potential, and not DFT, 6 runs (98 to 168 atoms): 1 to 5 s each on one shared H100.", "rev-vdW-DF2 relaxation of a slab in our DFT code, 25 runs (84 to 168 atoms): 28 to 560 s each on 16 vCPUs (AMD EPYC, Intel Xeon).", "rev-vdW-DF2 single point on a slab in our DFT code, with a search for lower electronic states, 8 runs (84 to 168 atoms): 17 to 592 s each on 16 vCPUs (AMD EPYC).", "r²SCAN+rVV10 single point on a slab in our DFT code, with a search for lower electronic states, 7 runs (84 to 168 atoms): 123 to 296 s each on 16 vCPUs (AMD EPYC, Intel Xeon).", "optB88-vdW single point on a slab in our DFT code, with a search for lower electronic states, 7 runs (84 to 168 atoms): 47 to 193 s each on 16 vCPUs (AMD EPYC, Intel Xeon).", "RPBE single point on a slab in our DFT code, with a search for lower electronic states, 7 runs (84 to 168 atoms): 26 to 113 s each on 16 vCPUs (AMD EPYC, Intel Xeon)."]}